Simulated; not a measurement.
{"formula": "K2Li2NpSe4", "space_group": "C2/m", "property": "electric field gradients and quadrupole couplings", "method": {"name": "r²SCAN+rVV10", "program": "dft", "known_error": "In our tests on 74 crystals, none a known magnet or with a U, 83 quadrupole couplings lay typically 10% from the measured ones, but small ones can be far off, and in four salts with nearly degenerate d orbitals Fe's Mössbauer splittings were mostly 1.6 to 3 times too large."}, "notes": ["The gradients are for atoms at rest. Vzz is the tensor's principal value of largest size. A coupling is the size of eQVzz/h, for the isotope's tabulated quadrupole moment Q (Stone, IAEA, INDC(NDS)-0833, 2021). A site's number counts its element's sites in the structure's order.", "Spin–orbit coupling is left out, which can move the gradients at and beside Np. In our tests it moved some heavy elements' by next to nothing, and Bi's in Bi₂Se₃ by over half.", "The gradients are those of the magnetic state, whose order, uneven filling of the orbitals or slight distortion can give a site a gradient or an asymmetry that the structure's symmetry forbids. Where it makes a site's atoms differ, the largest is given. An NQR line leaves out the hyperfine field of that order, which would split it.", "The remaining notes are on the crystal's structure and ground state.", "A partly filled 5f shell has several states in r²SCAN, and a calculation can end in one that is up to 0.1 eV per atom above the lowest, with another gap and another ranking of the magnetic orders.", "The ground state's moments on neptunium are the spins alone, without the orbital moments that spin–orbit coupling brings. The real moments on neptunium, and their order, may be quite different, or they may vanish.", "r²SCAN puts the filled 5f levels of neptunium too high and the empty ones too low, so the real gap may be much wider than r²SCAN's.", "With spin–orbit coupling a gap in r²SCAN+rVV10 is usually too narrow, so it needn't be nearer the real one than the gap without.", "r²SCAN+rVV10 can choose the wrong magnetic order, or give one to a crystal that really has none."], "structure": {"cell": {"a": 15.249, "b": 4.211, "c": 7.707, "beta": 110.53}, "sites": [["K", "4i", 0.1377, 0, 0.5623], ["Li", "4i", 0.317, 0, 0.0108], ["Np", "2a", 0, 0, 0], ["Se", "4i", 0.1965, 0, 0.1776], ["Se", "4i", 0.4836, 0, 0.2378]], "relaxed_in": "r²SCAN+rVV10", "starting_structure": "a calculated one from the Alexandria database"}, "values": {"sites": {"K": {"Vzz_1e21_V_per_m2": -0.53, "asymmetry": 0.17, "isotope": "39K", "quadrupole_coupling_size_MHz": 0.779, "highest_NQR_line_MHz": 0.391}, "Li": {"Vzz_1e21_V_per_m2": -0.03, "asymmetry": 0.41, "Vzz_axis": "along b", "isotope": "7Li", "quadrupole_coupling_size_MHz": 0.029, "highest_NQR_line_MHz": 0.015}, "Np": {"Vzz_1e21_V_per_m2": null}, "Se1": {"Vzz_1e21_V_per_m2": -2.82, "asymmetry": 0.6}, "Se2": {"Vzz_1e21_V_per_m2": 2.46, "asymmetry": 0.52}}}, "ground_state": {"method": "r²SCAN+rVV10", "program": "dft", "energy_above_hull_meV_per_atom": 0, "magnetic_order": "antiferromagnetic"}, "notes_on_the_results": {"notes": ["In 10²¹ V/m², Vzz comes out as +11.2 (asymmetry 0.30) at Np. That isn't given as a value, since the f shell may be partly filled, and this calculation can't be relied on for which of its orbitals are filled."]}, "run_times": {"this_property": ["r²SCAN+rVV10 single point with electric field gradients (18 atoms, 100 k-points, spin-polarised): 4.8 min on 16 vCPUs (Intel Xeon)."]}}